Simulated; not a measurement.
{"formula": "Pt3Ag", "space_group": "Pm-3m", "property": "plasma frequency and Fermi velocity", "method": {"name": "r²SCAN", "program": "The DFT code and BoltzTraP2 26.3.1", "known_error": "In our tests on 28 metals, its plasma frequencies missed the measured ones by 13% in the median and were mostly too high, most of all in the magnets Fe and FeSn, at 1.7 and 2.6 times the measured."}, "notes": ["BoltzTraP2 interpolated the bands from 330 irreducible k-points. The sums over the Fermi surface are at 300 K, without spin–orbit coupling. The plasma frequency is Drude's, unscreened. All electrons are taken to have one mean free path λ, which isn't calculated. Correlations that make electrons heavier are left out.", "The remaining notes are on the crystal's structure and ground state.", "A real form can lie above another if it is made at high pressure or temperature. DFT can also misrank two forms, as r²SCAN puts rutile above anatase, and hcp Co above bcc."], "caution": "The crystal's structure or ground state is in some doubt; see the notes after the results.", "values": {"plasma_frequency_eV": 6.35, "rms_fermi_velocity_1e5_m_per_s": 5.28, "resistivity_times_mean_free_path_1e-16_ohm_m2": 7.19}, "structure": {"cell": {"a": 3.968}, "sites": [["Pt", "3c", 0, 0.5, 0.5], ["Ag", "1a", 0, 0, 0]], "relaxed_in": "r²SCAN", "starting_structure": "a calculated one from the Materials Project"}, "ground_state": {"method": "r²SCAN", "program": "dft", "energy_above_hull_meV_per_atom": 44, "magnetic_order": "none"}, "notes_on_the_results": {"notes": ["The remaining notes are on the crystal's structure and ground state.", "Another structure of this formula, one from Alexandria in space group R-3m, lies 16 meV per atom below the crystal."]}, "run_times": {"this_property": ["r²SCAN single point with band energies, 5 runs (4 atoms, 686 k-points): from 5 s (bands at 140 k-points) to 10 s (bands at 60 k-points) on 4 vCPUs, summing to 40 s.", "BoltzTraP2, band interpolation and Boltzmann transport, 3 runs (4 atoms): from 12 s (5 bands, 60 irreducible k-points) to 17 s (7 bands, 330 irreducible k-points) on 4 vCPUs (AMD EPYC), summing to 42 s.", "Together these used 5.5 vCPU-minutes."]}}